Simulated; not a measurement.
{"material": "Au(111) on CoSi(110) (FeSi structure)", "family": "metal films on silicides and a germanide", "design": {"metal": "Au(111)", "substrate": "CoSi(110)"}, "interface": "Au(111) on CoSi(110) (FeSi structure)", "metal_structure": "fcc", "model": "A clean film on a clean face, at 0 K. It is strained to a common cell with at least six of its atoms to a layer, and never to a smaller one or a multiple of that, even where the two lattices match, so it usually meets the face at many different sites. The work of adhesion is the work to part them, or twice the metal's surface energy if that is less. The contact angle follows from it by the Young–Dupré equation.", "method": "r²SCAN+rVV10 with PAW at 450 eV, in the DFT code. The learned potential PET-MAD searched for the face's reconstruction and the film's placing, and DFT relaxed the lowest that it found, with the ceramic's lower half held and the film's outer layers rigid. There is no dipole correction. Each material's crystal and surface energy, and an insulator's band edges, were calculated once beforehand, and aren't among this design's timed runs.", "check_against_measurements": {"summary": "No measurement of wetting was found for these crystals, so the values are unchecked. On insulating oxides and halides, the same method's changes were 0.73 J/m² off, against 0.84 for predicting none.", "properties": {}}, "work_of_adhesion_J_per_m2": 2.38, "work_to_part_J_per_m2": 2.38, "work_to_part_before_sides_relax_J_per_m2": 2.77, "work_to_part_by_PET_MAD_J_per_m2": 1.83, "contact_angle_degrees": 19, "metal_surface_energy_J_per_m2": 1.22, "ceramic_surface_energy_mean_of_both_faces_J_per_m2": 2.45, "first_layer_above_highest_ceramic_atom_angstrom": 1.65, "first_layer_to_nearest_ceramic_atom": {"Au–Si": {"least_angstrom": 2.35, "mean_angstrom": 2.51}, "Au–Co": {"least_angstrom": 2.64, "mean_angstrom": 2.91}}, "in_the_top_angstrom_of_a_cell_of_the_bare_face": "2 Si and 1 Co", "area_angstrom2": 81.2, "film_principal_strains": [0.04, -0.0247], "angle_as_laid_between_film_shortest_in_plane_bond_and_face_shortest_repeat_degrees": 11.4, "k_mesh": [4, 3, 1], "crystals": ["CoSi is indexed in P213, with a = 4.376 Å, as DFT relaxed it. It started from the Crystallography Open Database's entry 1010036, which PET-MAD relaxed first."], "structure_relaxed_by_PET_MAD": {"cell_angstrom": [[-6.188, 4.376, 0.0], [-6.188, -8.751, 0.0], [0.0, 0.0, 28.786]], "elements": ["Si", "Si", "Si", "Co", "Co", "Co", "Si", "Si", "Si", "Co", "Co", "Co", "Co", "Co", "Co", "Co", "Co", "Co", "Si", "Si", "Si", "Si", "Si", "Si", "Si", "Si", "Si", "Co", "Co", "Co", "Si", "Si", "Si", "Co", "Co", "Co", "Co", "Co", "Co", "Co", "Co", "Co", "Si", "Si", "Si", "Si", "Si", "Si", "Si", "Si", "Si", "Co", "Co", "Co", "Si", "Si", "Si", "Co", "Co", "Co", "Co", "Co", "Co", "Co", "Co", "Co", "Si", "Si", "Si", "Si", "Si", "Si", "Au", "Au", "Au", "Au", "Au", "Au", "Au", "Au", "Au", "Au", "Au", "Au", "Au", "Au", "Au", "Au", "Au", "Au", "Au", "Au", "Au", "Au", "Au", "Au", "Au", "Au", "Au", "Au", "Au", "Au", "Au", "Au", "Au", "Au", "Au", "Au", "Au", "Au", "Au", "Au", "Au", "Au", "Au", "Au"], "positions_angstrom": [[-9.147, -1.719, 5.5], [-9.147, -6.095, 5.5], [-2.959, -1.719, 5.5], [-8.607, -3.887, 6.094], [-2.418, 0.489, 6.094], [-8.607, 0.489, 6.094], [-6.723, -2.634, 6.042], [-6.723, -7.01, 6.042], [-6.723, 1.741, 6.042], [-6.255, -0.49, 6.728], [-6.255, -4.866, 6.728], [-6.255, 3.885, 6.728], [-10.795, -2.628, 6.892], [-4.607, 1.748, 6.892], [-4.607, -2.628, 6.892], [-8.393, -1.712, 7.656], [-8.393, -6.088, 7.656], [-2.205, -1.712, 7.656], [-4.101, -4.767, 7.426], [-10.289, -4.767, 7.426], [-4.101, -0.392, 7.426], [-7.729, -3.953, 8.167], [-1.541, 0.422, 8.167], [-7.729, 0.422, 8.167], [-6.16, -1.776, 8.536], [-6.16, -6.151, 8.536], [-6.16, 2.6, 8.536], [-11.71, -3.904, 9.136], [-5.522, 0.472, 9.136], [-5.522, -3.904, 9.136], [-9.87, -2.592, 9.112], [-3.682, 1.784, 9.112], [-3.682, -2.592, 9.112], [-9.282, -0.456, 9.768], [-9.282, -4.831, 9.768], [-3.094, -0.456, 9.768], [-7.725, -2.646, 10.021], [-7.73, -7.023, 10.038], [-7.728, 1.737, 10.025], [-5.302, -6.094, 10.659], [-5.302, 2.663, 10.662], [-5.294, -1.717, 10.652], [-7.147, -0.393, 10.672], [-7.149, -4.784, 10.679], [-0.963, -0.399, 10.699], [-10.846, -3.969, 11.258], [-4.662, 0.424, 11.26], [-4.656, -3.967, 11.265], [-9.295, -1.776, 11.613], [-9.27, -6.135, 11.664], [-3.105, -1.764, 11.637], [-8.613, -3.91, 12.18], [-2.438, 0.478, 12.21], [-8.633, 0.489, 12.148], [-6.731, -2.582, 12.245], [-6.747, -6.941, 12.327], [-6.744, 1.809, 12.341], [-6.22, -0.44, 12.844], [-6.183, -4.82, 12.88], [-6.206, 3.944, 12.889], [-10.788, -2.673, 13.062], [-4.608, 1.736, 13.073], [-4.614, -2.678, 13.093], [-8.383, -1.683, 13.638], [-8.383, -6.026, 13.769], [-2.243, -1.714, 13.722], [-4.108, -4.84, 13.842], [-10.282, -4.803, 13.806], [-4.128, -0.41, 13.755], [-7.71, -3.813, 14.253], [-1.576, 0.43, 14.301], [-7.817, 0.444, 14.246], [-11.633, -3.505, 15.513], [-15.111, 0.031, 16.258], [-12.175, -0.593, 15.725], [-13.701, -5.551, 16.232], [-10.953, -6.408, 15.748], [-14.322, -2.646, 16.289], [-16.027, -7.457, 15.756], [-13.107, -8.26, 16.423], [-16.508, -4.71, 16.204], [-15.597, -10.333, 16.088], [-18.628, -6.35, 15.223], [-12.59, -2.273, 18.455], [-9.878, -3.065, 18.532], [-13.198, 0.485, 18.373], [-14.859, -4.295, 18.585], [-12.033, -5.06, 18.44], [-15.467, -1.499, 18.595], [-17.24, -6.312, 18.433], [-14.433, -7.094, 18.585], [-17.656, -3.469, 18.584], [-16.646, -9.034, 18.371], [-13.841, -9.929, 18.519], [-13.806, -1.098, 20.918], [-10.993, -1.894, 20.918], [-8.18, -2.689, 20.918], [-16.056, -3.087, 20.918], [-13.243, -3.882, 20.918], [-10.43, -4.678, 20.918], [-18.306, -5.076, 20.918], [-15.493, -5.872, 20.918], [-12.68, -6.667, 20.918], [-17.743, -7.86, 20.918], [-14.931, -8.656, 20.918], [-11.555, -3.485, 23.286], [-14.931, 0.095, 23.286], [-12.118, -0.7, 23.286], [-13.806, -5.474, 23.286], [-10.993, -6.269, 23.286], [-14.368, -2.689, 23.286], [-16.056, -7.463, 23.286], [-13.243, -8.258, 23.286], [-16.618, -4.678, 23.286], [-15.493, -10.247, 23.286], [-18.869, -6.667, 23.286]]}, "structure_relaxed_by_DFT": {"cell_angstrom": [[-6.188, 4.376, 0.0], [-6.188, -8.751, 0.0], [0.0, 0.0, 28.786]], "elements": ["Si", "Si", "Si", "Co", "Co", "Co", "Si", "Si", "Si", "Co", "Co", "Co", "Co", "Co", "Co", "Co", "Co", "Co", "Si", "Si", "Si", "Si", "Si", "Si", "Si", "Si", "Si", "Co", "Co", "Co", "Si", "Si", "Si", "Co", "Co", "Co", "Co", "Co", "Co", "Co", "Co", "Co", "Si", "Si", "Si", "Si", "Si", "Si", "Si", "Si", "Si", "Co", "Co", "Co", "Si", "Si", "Si", "Co", "Co", "Co", "Co", "Co", "Co", "Co", "Co", "Co", "Si", "Si", "Si", "Si", "Si", "Si", "Au", "Au", "Au", "Au", "Au", "Au", "Au", "Au", "Au", "Au", "Au", "Au", "Au", "Au", "Au", "Au", "Au", "Au", "Au", "Au", "Au", "Au", "Au", "Au", "Au", "Au", "Au", "Au", "Au", "Au", "Au", "Au", "Au", "Au", "Au", "Au", "Au", "Au", "Au", "Au", "Au", "Au", "Au", "Au"], "positions_angstrom": [[-9.147, -1.719, 5.5], [-9.147, -6.095, 5.5], [-2.959, -1.719, 5.5], [-8.607, -3.887, 6.094], [-2.418, 0.489, 6.094], [-8.607, 0.489, 6.094], [-6.723, -2.634, 6.042], [-6.723, -7.01, 6.042], [-6.723, 1.741, 6.042], [-6.255, -0.49, 6.728], [-6.255, -4.866, 6.728], [-6.255, 3.885, 6.728], [-10.795, -2.628, 6.892], [-4.607, 1.748, 6.892], [-4.607, -2.628, 6.892], [-8.393, -1.712, 7.656], [-8.393, -6.088, 7.656], [-2.205, -1.712, 7.656], [-4.101, -4.767, 7.426], [-10.289, -4.767, 7.426], [-4.101, -0.392, 7.426], [-7.729, -3.953, 8.167], [-1.541, 0.422, 8.167], [-7.729, 0.422, 8.167], [-6.16, -1.776, 8.536], [-6.16, -6.151, 8.536], [-6.16, 2.6, 8.536], [-11.71, -3.904, 9.136], [-5.522, 0.472, 9.136], [-5.522, -3.904, 9.136], [-9.87, -2.592, 9.112], [-3.682, 1.784, 9.112], [-3.682, -2.592, 9.112], [-9.282, -0.456, 9.768], [-9.282, -4.831, 9.768], [-3.094, -0.456, 9.768], [-7.725, -2.64, 10.032], [-7.73, -7.016, 10.048], [-7.727, 1.744, 10.039], [-5.296, -6.095, 10.661], [-5.296, 2.662, 10.663], [-5.29, -1.718, 10.656], [-7.15, -0.392, 10.668], [-7.151, -4.784, 10.673], [-0.962, -0.398, 10.683], [-10.843, -3.963, 11.256], [-4.663, 0.428, 11.254], [-4.66, -3.964, 11.262], [-9.292, -1.78, 11.618], [-9.275, -6.144, 11.652], [-3.11, -1.764, 11.633], [-8.618, -3.92, 12.188], [-2.438, 0.47, 12.206], [-8.651, 0.487, 12.152], [-6.732, -2.584, 12.237], [-6.743, -6.937, 12.306], [-6.742, 1.805, 12.319], [-6.223, -0.434, 12.84], [-6.187, -4.824, 12.886], [-6.207, 3.937, 12.875], [-10.788, -2.682, 13.078], [-4.606, 1.725, 13.086], [-4.615, -2.686, 13.111], [-8.374, -1.683, 13.649], [-8.389, -6.034, 13.752], [-2.237, -1.709, 13.718], [-4.11, -4.843, 13.82], [-10.288, -4.815, 13.792], [-4.134, -0.416, 13.725], [-7.705, -3.812, 14.254], [-1.557, 0.431, 14.277], [-7.819, 0.467, 14.228], [-11.644, -3.516, 15.502], [-15.14, 0.031, 16.221], [-12.176, -0.553, 15.746], [-13.666, -5.582, 16.182], [-10.925, -6.444, 15.754], [-14.287, -2.637, 16.245], [-16.001, -7.483, 15.75], [-13.077, -8.287, 16.388], [-16.464, -4.745, 16.174], [-15.651, -10.365, 16.054], [-18.608, -6.352, 15.23], [-12.569, -2.281, 18.384], [-9.874, -3.065, 18.476], [-13.205, 0.462, 18.297], [-14.827, -4.311, 18.495], [-12.0, -5.062, 18.337], [-15.454, -1.512, 18.511], [-17.271, -6.304, 18.363], [-14.449, -7.106, 18.489], [-17.626, -3.459, 18.497], [-16.65, -9.016, 18.304], [-13.85, -9.953, 18.428], [-13.818, -1.089, 20.769], [-11.005, -1.885, 20.769], [-8.192, -2.68, 20.769], [-16.068, -3.078, 20.769], [-13.256, -3.874, 20.769], [-10.443, -4.669, 20.769], [-18.318, -5.067, 20.769], [-15.506, -5.862, 20.769], [-12.693, -6.658, 20.769], [-17.756, -7.851, 20.769], [-14.943, -8.647, 20.769], [-11.568, -3.476, 23.136], [-14.943, 0.104, 23.136], [-12.13, -0.691, 23.136], [-13.818, -5.465, 23.136], [-11.005, -6.26, 23.136], [-14.381, -2.68, 23.136], [-16.068, -7.454, 23.136], [-13.256, -8.249, 23.136], [-16.631, -4.669, 23.136], [-15.506, -10.238, 23.136], [-18.881, -6.658, 23.136]]}, "run_times": ["search of a film's placings with PET-MAD (116 atoms): 106 s on 16 vCPUs (Intel Xeon).", "r²SCAN+rVV10 relaxation of a slab, 5 runs (44 to 116 atoms): 50 to 538 s each on 16 vCPUs (AMD EPYC)."]}